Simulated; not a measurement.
{"material": "amorphous Hf₂La₂O₇ on Si", "family": "amorphous insulators on silicon, germanium and other cubic channels", "design": {"channel": "Si", "host": "Hf", "guest": "La", "share": 0.5, "nitrogen": 0}, "what": "one cell of amorphous Hf₂La₂O₇", "formula": "Hf18La18O63", "method": "Quenched from the melt with the learned potential PET-MAD, which also gave the vibrations, and relaxed with its cell in r²SCAN (our DFT code). The gap with vibrations is from one snapshot, so its difference from the gap at rest is noisy. A gap is at Γ. It passes over one filled level for every 20 anions, and up to as many empty ones that are spread over fewer than ten atoms. The optical permittivity is from r²SCAN in VASP.", "check_against_measurements": {"summary": "This method failed its check, against internal photoemission from one group on 12 channels and photoemission from seven groups on silicon. Between channels, a change in the insulator's conduction edge over the channel's valence edge was 0.68 eV off (root mean square), where 0.5 was allowed and predicting no change gives 0.70. A change of insulator was 0.69 eV off for electrons, against 0.64, and 0.87 for holes, against 0.92. Without silica, both were about twice as far off as predicting no change. Against internal photoemission, the conduction edges of insulators other than silica lay 0.5 eV too low on silicon, on average, and 0.5 eV too high on germanium. Barriers for holes were 0.7 eV too high on average, and Al₂O₃'s and HfO₂'s on silicon 0.9 to 2.3 eV too high. Nine of the alloy channels weren't compared, SiGe among them. The channel's gap, which the barrier for electrons subtracts, is unchecked, as are the density, the permittivity and the bonds.", "properties": {}}, "caveats": ["By our own rule, a cell is partly crystallised if its cations' strongest Bragg peak is over half a perfect crystal's. Glassy ones have 0.15 to 0.4 of it, and some lie between.", "The hybrid's gaps of these glasses can miss those of real films by about 2 eV either way. Silica's is 9.9 eV against a measured 8.9 (Afanas'ev and Stesmans, 2000)."], "quench_ps": 13.8, "partly_crystallised": false, "density_g_cm3": 7.399, "optical_permittivity_zz": 4.14, "gap_ev": {"r2scan": 4.279, "hse06": 5.334, "dielectric_dependent_pbe0": 6.002, "dielectric_dependent_pbe0_with_vibrations": 5.885}, "cations": {"Hf": {"anions_around": 6.0, "median_bond_angstrom": 2.093}, "La": {"anions_around": 6.944, "median_bond_angstrom": 2.468}}, "largest_force_left_ev_angstrom": 0.045, "structure_from_learned_potential": {"lattice_angstrom": [[11.434, 0.0, 0.0], [0.0, 11.434, 0.0], [0.0, 0.0, 11.434]], "sites_fractional": [["O", 0.5517, 0.6814, 0.2571], ["Hf", 0.0323, 0.0936, 0.8855], ["Hf", 0.2126, 0.7417, 0.2039], ["O", 0.6955, 0.4787, 0.3364], ["O", 0.7421, 0.935, 0.0244], ["O", 0.522, 0.2966, 0.335], ["O", 0.6973, 0.9067, 0.7712], ["Hf", 0.6569, 0.1566, 0.4935], ["O", 0.4755, 0.3654, 0.848], ["O", 0.6663, 0.9783, 0.5273], ["La", 0.9575, 0.6398, 0.6158], ["O", 0.8848, 0.0386, 0.8028], ["O", 0.9284, 0.0079, 0.5086], ["O", 0.1494, 0.0497, 0.4599], ["O", 0.3669, 0.9145, 0.861], ["Hf", 0.2958, 0.9817, 0.3555], ["O", 0.83, 0.6785, 0.0289], ["O", 0.8165, 0.6945, 0.756], ["La", 0.7729, 0.5473, 0.8719], ["O", 0.4043, 0.4755, 0.0472], ["O", 0.2152, 0.5794, 0.486], ["Hf", 0.8019, 0.9675, 0.6436], ["O", 0.8223, 0.2337, 0.4277], ["O", 0.6521, 0.1965, 0.1075], ["La", 0.6645, 0.7588, 0.1071], ["O", 0.3235, 0.412, 0.325], ["O", 0.1605, 0.644, 0.6836], ["O", 0.3014, 0.7802, 0.3508], ["La", 0.2188, 0.7525, 0.8564], ["La", 0.3154, 0.3042, 0.9635], ["Hf", 0.9979, 0.1618, 0.4295], ["La", 0.5805, 0.8479, 0.391], ["O", 0.4309, 0.4136, 0.5811], ["O", 0.187, 0.9323, 0.2265], ["O", 0.38, 0.9155, 0.4997], ["O", 0.4815, 0.1724, 0.5398], ["O", 0.6314, 0.0813, 0.3272], ["Hf", 0.4918, 0.531, 0.9074], ["O", 0.1693, 0.14, 0.9971], ["O", 0.14, 0.3907, 0.0302], ["O", 0.6467, 0.3171, 0.5979], ["La", 0.3709, 0.02, 0.6915], ["Hf", 0.2645, 0.7544, 0.5238], ["O", 0.5308, 0.1267, 0.7752], ["La", 0.5081, 0.4872, 0.2224], ["La", 0.3031, 0.9837, 0.0425], ["Hf", 0.1565, 0.2615, 0.6807], ["O", 0.3983, 0.6672, 0.5976], ["La", 0.9789, 0.5705, 0.1318], ["La", 0.975, 0.8787, 0.3244], ["O", 0.9451, 0.4883, 0.7493], ["Hf", 0.3744, 0.2948, 0.4452], ["O", 0.1332, 0.0807, 0.7195], ["O", 0.4084, 0.1663, 0.0802], ["La", 0.7843, 0.0562, 0.1853], ["La", 0.6908, 0.0894, 0.8859], ["O", 0.9807, 0.5223, 0.3495], ["O", 0.5845, 0.6812, 0.9323], ["O", 0.9705, 0.0808, 0.271], ["O", 0.0663, 0.3027, 0.3417], ["La", 0.5741, 0.75, 0.73], ["Hf", 0.8455, 0.4077, 0.3688], ["O", 0.9507, 0.8559, 0.6776], ["La", 0.8891, 0.8337, 0.8934], ["O", 0.4355, 0.977, 0.2378], ["Hf", 0.1584, 0.4645, 0.3687], ["O", 0.6447, 0.7242, 0.5411], ["La", 0.6201, 0.5223, 0.5321], ["Hf", 0.759, 0.3305, 0.0472], ["O", 0.3261, 0.2207, 0.7155], ["Hf", 0.2925, 0.5252, 0.6511], ["Hf", 0.0799, 0.9485, 0.604], ["Hf", 0.4965, 0.1515, 0.2308], ["O", 0.3387, 0.1549, 0.3368], ["O", 0.7557, 0.1337, 0.6464], ["O", 0.0678, 0.6187, 0.9361], ["O", 0.0381, 0.7567, 0.1836], ["Hf", 0.0594, 0.4519, 0.8818], ["O", 0.2249, 0.866, 0.6624], ["O", 0.177, 0.5703, 0.2272], ["La", 0.8449, 0.3138, 0.6831], ["O", 0.0109, 0.2462, 0.582], ["O", 0.0888, 0.807, 0.4837], ["O", 0.2887, 0.7731, 0.0568], ["O", 0.2028, 0.4154, 0.7699], ["Hf", 0.5033, 0.2811, 0.6992], ["O", 0.7684, 0.8643, 0.2748], ["O", 0.605, 0.5423, 0.7459], ["O", 0.9081, 0.4281, 0.9846], ["O", 0.038, 0.2682, 0.8189], ["O", 0.9124, 0.1474, 0.0205], ["O", 0.7422, 0.2928, 0.8745], ["O", 0.8281, 0.4741, 0.5381], ["La", 0.0484, 0.2418, 0.139], ["O", 0.6497, 0.4644, 0.045], ["O", 0.8626, 0.3457, 0.1956], ["O", 0.0782, 0.923, 0.9151], ["O", 0.3615, 0.5939, 0.8124], ["O", 0.2182, 0.3509, 0.5305]]}, "structure_after_r2scan": {"lattice_angstrom": [[11.285, -0.059, 0.298], [-0.059, 11.682, -0.079], [0.298, -0.079, 11.45]], "sites_fractional": [["O", 0.5607, 0.6813, 0.267], ["Hf", 0.0314, 0.094, 0.883], ["Hf", 0.2181, 0.7428, 0.2016], ["O", 0.6961, 0.4711, 0.3466], ["O", 0.7336, 0.941, 0.0253], ["O", 0.5192, 0.3003, 0.3185], ["O", 0.6906, 0.9085, 0.7759], ["Hf", 0.6615, 0.1539, 0.4976], ["O", 0.4657, 0.3751, 0.8379], ["O", 0.6673, 0.9806, 0.5313], ["La", 0.9509, 0.6392, 0.6241], ["O", 0.881, 0.0413, 0.8053], ["O", 0.9296, 0.0103, 0.5125], ["O", 0.1516, 0.0442, 0.4576], ["O", 0.3731, 0.9104, 0.8505], ["Hf", 0.3045, 0.9776, 0.3527], ["O", 0.8228, 0.6848, 0.0345], ["O", 0.811, 0.6929, 0.7696], ["La", 0.7647, 0.5454, 0.8886], ["O", 0.4067, 0.4725, 0.046], ["O", 0.2068, 0.5798, 0.4788], ["Hf", 0.799, 0.9733, 0.6472], ["O", 0.8284, 0.231, 0.4377], ["O", 0.6526, 0.185, 0.1024], ["La", 0.6521, 0.7696, 0.1094], ["O", 0.3242, 0.4097, 0.3184], ["O", 0.1569, 0.6477, 0.6775], ["O", 0.3042, 0.7811, 0.3472], ["La", 0.212, 0.7553, 0.8524], ["La", 0.3223, 0.2984, 0.9685], ["Hf", 0.0054, 0.1604, 0.4296], ["La", 0.5873, 0.8397, 0.4032], ["O", 0.4332, 0.4143, 0.575], ["O", 0.1949, 0.9298, 0.2259], ["O", 0.3854, 0.9144, 0.4952], ["O", 0.4831, 0.1776, 0.5353], ["O", 0.6345, 0.092, 0.3307], ["Hf", 0.4717, 0.538, 0.8968], ["O", 0.1715, 0.1351, 0.9909], ["O", 0.1427, 0.386, 0.0254], ["O", 0.6492, 0.3178, 0.5973], ["La", 0.3691, 0.0215, 0.6875], ["Hf", 0.2628, 0.7525, 0.5206], ["O", 0.5199, 0.1373, 0.7797], ["La", 0.515, 0.4876, 0.2188], ["La", 0.3039, 0.9834, 0.0393], ["Hf", 0.1562, 0.2639, 0.6798], ["O", 0.3976, 0.6617, 0.581], ["La", 0.9768, 0.5804, 0.1313], ["La", 0.9784, 0.884, 0.328], ["O", 0.9406, 0.4865, 0.7588], ["Hf", 0.3765, 0.2963, 0.4367], ["O", 0.1321, 0.081, 0.715], ["O", 0.4077, 0.1618, 0.081], ["La", 0.7882, 0.0556, 0.1858], ["La", 0.6798, 0.0962, 0.8878], ["O", 0.9798, 0.5092, 0.3318], ["O", 0.5759, 0.6729, 0.9438], ["O", 0.9762, 0.0805, 0.2719], ["O", 0.0755, 0.2986, 0.3421], ["La", 0.575, 0.7515, 0.7395], ["Hf", 0.8451, 0.3992, 0.3712], ["O", 0.9414, 0.8577, 0.6765], ["La", 0.8778, 0.8404, 0.8927], ["O", 0.4456, 0.9771, 0.2303], ["Hf", 0.1598, 0.4669, 0.3589], ["O", 0.6561, 0.7262, 0.5507], ["La", 0.6217, 0.5253, 0.5374], ["Hf", 0.7688, 0.3197, 0.0518], ["O", 0.3222, 0.2201, 0.7095], ["Hf", 0.2853, 0.5239, 0.6352], ["Hf", 0.0787, 0.9474, 0.6031], ["Hf", 0.5025, 0.1505, 0.226], ["O", 0.3433, 0.1504, 0.3424], ["O", 0.7489, 0.1346, 0.6567], ["O", 0.0736, 0.6125, 0.9382], ["O", 0.0426, 0.7572, 0.189], ["Hf", 0.0599, 0.4491, 0.8832], ["O", 0.2221, 0.8661, 0.6591], ["O", 0.1845, 0.5747, 0.2231], ["La", 0.8437, 0.3149, 0.6826], ["O", 0.0143, 0.2423, 0.583], ["O", 0.0869, 0.8069, 0.4838], ["O", 0.2921, 0.7752, 0.0496], ["O", 0.2014, 0.4193, 0.762], ["Hf", 0.4967, 0.2831, 0.6936], ["O", 0.7706, 0.8692, 0.2762], ["O", 0.6037, 0.5464, 0.751], ["O", 0.9091, 0.4298, 0.9956], ["O", 0.038, 0.2682, 0.8217], ["O", 0.9118, 0.153, 0.0209], ["O", 0.7455, 0.2931, 0.878], ["O", 0.8356, 0.4756, 0.539], ["La", 0.0501, 0.243, 0.1396], ["O", 0.6636, 0.451, 0.068], ["O", 0.8586, 0.3202, 0.2047], ["O", 0.0706, 0.9249, 0.911], ["O", 0.3528, 0.6038, 0.8024], ["O", 0.2196, 0.3598, 0.5312]]}, "run_times": ["r²SCAN and HSE06 on the channel's crystal in our DFT code (8 atoms): 26 s on 16 vCPUs (Intel Xeon).", "melt, quench and vibrations of the glass with PET-MAD, 6 runs (99 atoms): 818 to 2,254 s each on 4 vCPUs (AMD EPYC, Intel Xeon).", "r²SCAN relaxation of the glass in our DFT code, 6 runs (99 atoms): 129 to 934 s each on 16 vCPUs (AMD EPYC, Intel Xeon).", "levels of the glass in our DFT code, once with HSE06 and twice with dielectric-dependent PBE0, 6 runs (99 atoms): 466 to 1,230 s each on 16 vCPUs (AMD EPYC, Intel Xeon).", "melt and quench of the insulator on the channel with PET-MAD, 10 runs (214 atoms): 467 to 1,202 s each on 16 vCPUs (AMD EPYC, Intel Xeon).", "r²SCAN relaxation of the stack in our DFT code, 10 runs (214 atoms): 199 to 460 s each on 16 vCPUs (AMD EPYC, Intel Xeon)."]}